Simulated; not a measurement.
{"formula": "TmHI2", "space_group": "R3m", "property": "Bader charges", "method": {"name": "r²SCAN+rVV10, with Bader's analysis of the density", "program": "our DFT code", "known_error": "In our tests on ten compounds of lanthanides with 4f in the core, our DFT code's charge on the lanthanide was 0.03 to 0.08 e higher than VASP's, and no other element's differed by more."}, "notes": ["A Bader charge is not an oxidation state: in a salt it's usually smaller, and in an alloy it also counts how the atoms share the space.", "Our own script averages the atoms' charges, and gives any maximum of the density on a bond between two like atoms of a non-metal or metalloid to those atoms.", "The values leave out spin–orbit coupling.", "The remaining notes are on the crystal's structure and ground state.", "Tm is calculated as trivalent, with its 4f electrons held in the core, so their moment and levels are left out. Its PAW file is pslibrary's, regenerated with an added f projector that was set by agreement with VASP.", "Tm's empty 4f level may really lie below the conduction band, and narrow the gap.", "The gap in r²SCAN+rVV10 is usually too narrow, unless a real 4f level lies inside it.", "With spin–orbit coupling a gap in r²SCAN+rVV10 is usually too narrow, so it needn't be nearer the real one than the gap without.", "The ground state's values with spin–orbit coupling are our DFT code's without it, plus the changes that VASP finds in r²SCAN, since our DFT code can't add it with our PAW files that hold 4f electrons in the core."], "caution": "The crystal's structure or ground state is in some doubt; see the notes after the results.", "structure": {"cell": {"a": 3.92, "c": 23.048}, "sites": [["Tm", "3a", 0, 0, 0], ["H", "3a", 0, 0, 0.3333], ["I", "3a", 0, 0, 0.5763], ["I", "3a", 0, 0, 0.757]], "relaxed_in": "r²SCAN+rVV10", "starting_structure": "a calculated one from the Alexandria database"}, "values": {"mean_charges_e": {"Tm": 1.87, "H": -0.65, "I": -0.61}, "mean_basin_volumes_Å3": {"Tm": 14.6, "H": 7.9, "I": 39.9}}, "ground_state": {"method": "r²SCAN+rVV10", "program": "our DFT code", "energy_above_hull_meV_per_atom": 0, "magnetic_order_without_4f_moments": "none"}, "notes_on_the_results": {"notes": ["The remaining notes are on the crystal's structure and ground state.", "The ground state's band edges weren't searched for again with spin–orbit coupling, so its gap with that may be too wide."]}, "run_times": {"this_property": ["Our DFT code, r²SCAN+rVV10 single point with Bader charges (4 atoms, 400 k-points): 10 s on 4 vCPUs (Intel Xeon)."]}}